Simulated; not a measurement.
{"material": "amorphous SiO₂/largely crystalline HfO₂ with an oxide layer of Dy, at 3.6×10¹⁴ cations/cm²", "family": "thinner and thicker dipole layers between amorphous silica and largely crystalline hafnia", "design": {"dopant": "Dy", "codopant": null, "share": 50, "cations": 4}, "added_cations_1e14_per_cm2": {"Dy": 3.63}, "method": "Learned potentials made this structure. NEP89 quenched the two films, and PET-MAD relaxed them, and then, with every mass set to 25 u, melted the middle of the stack at 5000 K, held it at 3200 K for 4.5 ps, cooled it to 1400 K in 9 ps and then to 100 K, and relaxed it. r²SCAN in our DFT code at 500 eV (PAW, Γ point, dipole correction) then relaxed it for up to 12 steps, towards 0.12 eV/Å. Atoms tagged 0 stayed where the potentials put them, and those tagged 2 moved as one body. The undoped stacks' and crystalline oxides' values were calculated beforehand in our DFT code, with the same PAW files. A threshold shift is the vacuum step of a blank, which is the same stack with a layer of HfO₂, less this stack's. The learned potential is poor for open 4f shells, so it melted Y in place of Dy, and only the DFT relaxation tells the two apart. There Dy is trivalent, with its 4f electrons held in the core, so their levels are left out of the gap. The blank's layer has as many cations as this one. What HSE06 adds to the blank is taken from a blank with eight. No cell was tested for whether bonds still join the silica to the hafnia.", "check_against_measurements": "At this dose the method failed its check. With La, Al and Y, mean shifts from the blank were 0.165 V off, where predicting no shift gives 0.166, though the three came out in the measured order. From the stack with no layer, which wasn't the check's zero, they were 0.05 V off. The measured values were interpolated or scaled from other doses, and the other elements and quantities are unchecked at this one. Measured with Dy alone, in other stacks: about −0.25 V from a 1 nm cap, of which an unknown share reached the interface (Van Elshocht et al., Journal of Vacuum Science and Technology B 27, 209, 2009).", "limits": "There is no silicon channel, gate metal or fixed charge, and the layer was put at the interface by hand. The potentials have no explicit long-range electrostatics. PET-MAD's energies favour large dipoles more than r²SCAN's do, so it probably exaggerates differences between layers. The slab's free faces can set its gap. The melt's height is fixed by an assumed volume for each oxide, which the added thickness mostly repeats.", "note": "This is one small glass. Its step scatters from glass to glass by 0.6 to 1.2 V, depending on the layer, so only the mean of many is a prediction. A state's shares are as our DFT code divides it among the atoms, and another division would give other shares.", "caution": "Some of these results are doubtful; see the notes after them.", "zero_of_the_shifts": "The blank only adds HfO₂ to HfO₂, which should shift nothing, yet its vacuum step lies 0.21 ± 0.05 V from that of the stack with no layer, for an unknown cause. So the zero of these shifts is unsure by about that much, and those from the blank were mostly more negative than the measured ones. This layer's mean shift is negative from the blank and positive from the stack with no layer, so the calculation doesn't show which way it moves a threshold.", "threshold_shift_of_all_cells_V": {"mean": -0.096, "standard_error": 0.072, "cells": 127, "mean_from_the_stack_with_no_layer": 0.116}, "r2SCAN": {"vacuum_step_hafnia_less_silica_eV": -0.387, "slab_gap_eV": 4.324, "highest_filled_state_shares": {"O": 0.95, "Si": 0.01, "Hf": 0.04, "Dy": 0.01}, "lowest_empty_state_shares": {"O": 0.66, "Si": 0.24, "Hf": 0.03, "Dy": 0.06}, "threshold_shift_V": -0.864, "largest_force_left_eV_per_angstrom": 0.1, "dopants": {"Dy": {"effective_coordination_number": 4.75, "oxygen_bond_angstrom": 2.241, "share_of_its_oxygens_on_Si": 0.44, "share_of_its_oxygens_on_Hf": 0.67}}, "Si_O_Si_bridges": 45, "oxygens_on_one_Si": 7, "O_O_bonds": 0}, "structure_from_the_learned_potentials": {"cell_angstrom": [10.5, 10.5, 28.0], "elements": "O O Si O O O O O O Si Si Si Si O O Si O Si O O O Si Si O O Si O O Si O O O O Si O Si Si O O Si O O O O O O O O Si O O O Si O O O O Si Si Si Si O Si Si O O O O O Si O O Hf O O Hf O Hf Hf O O O Hf Hf O O Hf O Hf O Hf O O O Hf O Hf O O O O O Hf O O O O O O O O O O O O O O O O Hf O O Hf Hf O O O Hf O O Hf Hf O O O Hf O O Hf Hf O Hf Hf Hf O Dy O Dy O Dy O Dy O O", "tags": "1100100101001000111011101110101010011110011010010110010101100001001110102121212121212111222222121111122122221112111121111112112222112222122121221111111111", "positions_angstrom": [[9.948, 5.097, 13.954], [4.486, 8.328, 10.051], [0.344, 5.976, 6.351], [9.718, 9.804, 5.54], [4.61, 1.908, 10.421], [4.152, 6.838, 8.038], [7.251, 0.693, 5.424], [8.644, 3.952, 11.541], [0.529, 8.757, 7.658], [6.727, 9.795, 13.076], [0.458, 9.596, 9.03], [3.5, 6.407, 6.611], [4.986, 5.417, 11.919], [6.832, 5.11, 6.901], [0.654, 3.058, 8.083], [5.507, 4.121, 6.77], [6.62, 10.477, 9.906], [9.276, 10.164, 11.491], [7.977, 5.501, 9.386], [6.113, 8.684, 8.044], [1.349, 2.265, 10.595], [5.358, 3.264, 9.842], [8.029, 5.405, 11.04], [4.323, 5.068, 6.154], [0.234, 9.816, 12.288], [1.258, 8.546, 11.787], [3.258, 3.242, 18.739], [5.189, 3.599, 8.278], [0.42, 2.101, 9.338], [5.562, 2.706, 5.898], [6.582, 5.634, 11.706], [8.28, 10.356, 7.627], [6.271, 0.728, 12.372], [6.818, 10.139, 8.31], [4.544, 0.043, 5.508], [9.899, 6.54, 13.145], [4.67, 4.766, 14.876], [5.588, 8.707, 12.693], [9.532, 9.645, 9.972], [5.759, 1.071, 6.061], [3.595, 9.379, 7.658], [4.18, 6.79, 11.95], [6.871, 2.758, 10.251], [9.48, 6.137, 7.281], [3.96, 3.458, 15.631], [8.721, 3.647, 7.631], [3.735, 7.748, 5.649], [1.393, 8.832, 10.154], [0.486, 8.895, 6.024], [9.341, 2.265, 9.594], [8.953, 6.471, 11.806], [1.92, 6.02, 6.829], [4.563, 8.34, 8.462], [8.846, 1.232, 11.75], [1.916, 9.595, 5.58], [4.637, 4.453, 10.641], [0.292, 7.362, 5.455], [4.258, 8.465, 11.694], [5.509, 0.603, 10.934], [8.717, 0.44, 6.156], [3.476, 9.358, 6.03], [0.119, 4.393, 5.872], [10.071, 3.192, 6.867], [8.392, 2.524, 10.834], [9.642, 1.796, 6.154], [0.574, 0.648, 8.654], [2.728, 8.808, 12.376], [0.76, 7.13, 12.377], [6.294, 5.129, 15.173], [8.234, 5.179, 7.768], [8.159, 9.36, 12.339], [5.866, 0.78, 7.657], [6.674, 5.932, 21.049], [1.372, 8.022, 16.746], [4.925, 7.046, 20.758], [8.319, 3.998, 15.235], [6.673, 4.56, 22.521], [8.576, 4.457, 18.505], [1.427, 3.269, 22.149], [5.514, 2.814, 17.663], [3.176, 4.56, 22.52], [8.653, 5.529, 16.71], [8.426, 8.519, 22.145], [6.741, 1.498, 16.638], [1.428, 9.774, 20.563], [4.973, 5.923, 17.246], [10.233, 6.96, 17.212], [10.253, 3.198, 18.658], [3.174, 5.932, 21.047], [3.175, 9.81, 22.521], [10.175, 0.686, 21.045], [10.175, 4.562, 22.522], [3.176, 2.119, 22.576], [6.676, 7.369, 22.574], [1.352, 9.566, 18.285], [1.427, 4.524, 20.566], [3.194, 6.948, 16.997], [10.177, 5.744, 18.896], [7.125, 2.455, 14.956], [2.112, 2.373, 13.62], [7.131, 9.869, 14.631], [8.424, 4.524, 20.566], [8.426, 3.268, 22.149], [10.183, 8.394, 18.679], [10.175, 2.121, 22.573], [3.174, 7.368, 22.572], [4.925, 1.797, 20.759], [10.175, 7.372, 22.573], [1.265, 5.43, 16.816], [3.132, 8.467, 18.537], [6.636, 8.415, 18.337], [8.424, 9.774, 20.561], [10.162, 0.471, 18.918], [1.62, 2.665, 16.916], [4.196, 10.262, 11.335], [3.099, 0.508, 18.621], [8.425, 7.048, 20.758], [9.97, 2.85, 15.411], [8.507, 0.41, 16.795], [10.189, 1.741, 17.184], [6.731, 0.44, 18.792], [6.786, 5.326, 18.951], [3.602, 2.008, 17.191], [6.675, 0.683, 21.049], [0.663, 0.059, 16.577], [8.143, 2.995, 17.216], [10.174, 9.812, 22.515], [1.426, 8.519, 22.145], [4.925, 9.77, 20.564], [1.427, 1.8, 20.758], [8.351, 9.559, 18.433], [1.498, 4.248, 18.452], [4.926, 4.522, 20.564], [6.676, 2.119, 22.575], [6.676, 9.81, 22.52], [4.926, 8.516, 22.148], [3.055, 5.737, 18.848], [8.425, 1.8, 20.758], [3.175, 0.683, 21.05], [4.912, 4.512, 18.54], [1.425, 7.049, 20.757], [4.866, 9.541, 18.224], [10.174, 5.934, 21.05], [4.926, 3.268, 22.147], [9.526, 7.623, 14.276], [6.571, 7.149, 16.456], [4.655, 4.523, 13.24], [1.459, 3.872, 14.902], [4.937, 0.501, 16.685], [9.302, 9.584, 15.04], [8.665, 8.264, 16.695], [2.614, 1.352, 11.962], [4.678, 8.316, 16.55], [3.512, 5.911, 15.167]]}, "structure_after_r2SCAN": {"cell_angstrom": [10.5, 10.5, 28.0], "elements": "O O Si O O O O O O Si Si Si Si O O Si O Si O O O Si Si O O Si O O Si O O O O Si O Si Si O O Si O O O O O O O O Si O O O Si O O O O Si Si Si Si O Si Si O O O O O Si O O Hf O O Hf O Hf Hf O O O Hf Hf O O Hf O Hf O Hf O O O Hf O Hf O O O O O Hf O O O O O O O O O O O O O O O O Hf O O Hf Hf O O O Hf O O Hf Hf O O O Hf O O Hf Hf O Hf Hf Hf O Dy O Dy O Dy O Dy O O", "tags": "1100100101001000111011101110101010011110011010010110010101100001001110102121212121212111222222121111122122221112111121111112112222112222122121221111111111", "positions_angstrom": [[10.201, 5.148, 13.609], [4.478, 8.385, 10.027], [0.344, 5.976, 6.351], [9.718, 9.804, 5.54], [4.668, 1.904, 10.435], [4.152, 6.838, 8.038], [7.251, 0.693, 5.424], [8.55, 4.034, 11.612], [0.529, 8.757, 7.658], [6.796, 9.714, 13.018], [0.458, 9.596, 9.03], [3.5, 6.407, 6.611], [4.977, 5.503, 11.762], [6.832, 5.11, 6.901], [0.654, 3.058, 8.083], [5.507, 4.121, 6.77], [6.676, 10.486, 9.905], [9.339, 10.221, 11.448], [8.023, 5.515, 9.372], [6.113, 8.684, 8.044], [1.418, 2.234, 10.601], [5.376, 3.261, 9.832], [8.021, 5.504, 11.019], [4.323, 5.068, 6.154], [0.333, 9.908, 12.219], [1.356, 8.625, 11.691], [3.43, 3.528, 18.313], [5.189, 3.599, 8.278], [0.472, 2.107, 9.351], [5.562, 2.706, 5.898], [6.551, 5.842, 11.544], [8.28, 10.356, 7.627], [6.373, 0.676, 12.378], [6.818, 10.139, 8.31], [4.544, 0.043, 5.508], [10.087, 6.618, 12.954], [4.863, 5.12, 14.611], [5.69, 8.618, 12.584], [9.56, 9.605, 9.968], [5.759, 1.071, 6.061], [3.595, 9.379, 7.658], [4.094, 6.831, 11.823], [6.907, 2.777, 10.224], [9.48, 6.137, 7.281], [4.057, 3.969, 15.492], [8.721, 3.647, 7.631], [3.735, 7.748, 5.649], [1.51, 8.95, 10.092], [0.486, 8.895, 6.024], [9.412, 2.386, 9.654], [8.956, 6.584, 11.76], [1.92, 6.02, 6.829], [4.563, 8.34, 8.462], [8.894, 1.272, 11.729], [1.916, 9.595, 5.58], [4.654, 4.503, 10.525], [0.292, 7.362, 5.455], [4.296, 8.491, 11.663], [5.584, 0.626, 10.95], [8.717, 0.44, 6.156], [3.476, 9.358, 6.03], [0.119, 4.393, 5.872], [10.071, 3.192, 6.867], [8.409, 2.602, 10.856], [9.642, 1.796, 6.154], [0.574, 0.648, 8.654], [2.772, 8.918, 12.374], [0.857, 7.157, 12.046], [6.517, 5.381, 14.764], [8.234, 5.179, 7.768], [8.298, 9.385, 12.347], [5.866, 0.78, 7.657], [6.874, 6.228, 20.536], [1.58, 8.274, 16.268], [5.125, 7.342, 20.245], [8.46, 4.146, 14.804], [6.872, 4.856, 22.008], [8.765, 4.746, 18.003], [1.626, 3.565, 21.636], [5.704, 3.083, 17.254], [3.375, 4.856, 22.007], [8.892, 5.722, 16.19], [8.625, 8.815, 21.632], [6.9, 1.737, 16.309], [1.627, 10.07, 20.05], [5.218, 6.304, 16.781], [10.442, 7.169, 16.638], [10.428, 3.47, 18.172], [3.373, 6.228, 20.534], [3.374, 10.106, 22.008], [10.375, 0.982, 20.532], [10.374, 4.858, 22.009], [3.375, 2.415, 22.063], [6.875, 7.665, 22.061], [1.515, 9.793, 17.811], [1.626, 4.82, 20.052], [3.41, 7.27, 16.517], [10.39, 6.014, 18.372], [7.266, 2.608, 14.55], [2.437, 2.269, 13.608], [7.193, 9.621, 14.561], [8.623, 4.82, 20.054], [8.625, 3.564, 21.636], [10.389, 8.633, 18.181], [10.375, 2.417, 22.06], [3.374, 7.664, 22.059], [5.125, 2.093, 20.246], [10.375, 7.668, 22.06], [1.451, 5.626, 16.26], [3.316, 8.751, 18.094], [6.798, 8.729, 17.831], [8.623, 10.07, 20.048], [10.362, 0.721, 18.426], [1.773, 2.867, 16.495], [4.296, 10.264, 11.357], [3.292, 0.791, 18.187], [8.624, 7.344, 20.245], [10.126, 2.964, 14.93], [8.681, 0.625, 16.324], [10.342, 1.981, 16.736], [6.942, 0.738, 18.305], [6.973, 5.579, 18.45], [3.762, 2.288, 16.79], [6.874, 0.979, 20.536], [0.767, 0.248, 16.067], [8.332, 3.219, 16.773], [10.374, 10.108, 22.002], [1.626, 8.815, 21.632], [5.124, 10.066, 20.051], [1.626, 2.096, 20.245], [8.553, 9.78, 17.966], [1.675, 4.516, 17.962], [5.126, 4.818, 20.05], [6.875, 2.415, 22.062], [6.875, 10.106, 22.007], [5.125, 8.812, 21.635], [3.234, 6.023, 18.314], [8.624, 2.096, 20.245], [3.374, 0.979, 20.536], [5.085, 4.828, 18.015], [1.624, 7.345, 20.244], [5.018, 9.837, 17.766], [10.374, 6.23, 20.536], [5.126, 3.564, 21.634], [9.943, 7.672, 14.168], [6.737, 7.598, 15.877], [4.722, 4.586, 13.059], [1.601, 3.996, 14.52], [5.088, 0.803, 16.232], [9.55, 9.779, 14.713], [8.856, 8.483, 16.297], [2.56, 1.119, 11.985], [4.816, 8.69, 16.078], [3.842, 6.397, 14.687]]}, "notes_on_the_results": {"known_limit": "Where our DFT code holds a lanthanide's 4f shell in the core, it uses pslibrary's PAW files with an added f projector. That projector was set by agreement with VASP, so a repeat in VASP isn't wholly independent. "}, "run_times": ["melt and quench of 2 cells with the learned potential PET-MAD, 64 runs (154 atoms): 2,453 to 8,651 s each on 4 vCPUs (AMD EPYC, Intel Xeon).", "r²SCAN relaxation in our DFT code, 128 runs (154 atoms): 119 to 1,497 s each on 16 vCPUs (AMD EPYC, Intel Xeon).", "HSE06 single point in our DFT code, 4 runs (154 atoms): 420 to 805 s each on 16 vCPUs (AMD EPYC, Intel Xeon)."]}